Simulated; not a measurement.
{"material": "amorphous SiO₂/largely crystalline HfO₂ with an oxide layer of 75% Al and 25% Ba", "family": "dipole layers between amorphous silica and largely crystalline hafnia", "design": {"dopant": "Ba", "codopant": "Al", "share": 75}, "added_cations_1e14_per_cm2": {"Al": 5.44, "Ba": 1.81}, "method": "Learned potentials made this structure. NEP89 quenched the two films, and PET-MAD relaxed them, and then, with every mass set to 25 u, melted the middle of the stack at 5000 K, held it at 3200 K for 4.5 ps, cooled it to 1400 K in 9 ps and then to 100 K, and relaxed it. r²SCAN at 500 eV (PAW, Γ point, dipole correction) then relaxed it for up to 12 steps, towards 0.12 eV/Å. Atoms tagged 0 stayed where the potentials put them, and those tagged 2 moved as one body. The undoped stacks' and crystalline oxides' values were calculated beforehand in the DFT code, with the same PAW files. A threshold shift is the vacuum step of a blank, which is the same stack with a layer of HfO₂, less this stack's.", "check_against_measurements": "This method missed its check: for six elements, differences between mean shifts were 0.32 V off, where 0.25 was allowed and predicting no change gives 0.44. That supports a large change's direction, and not its size. The other quantities are unchecked. Measured with Al alone, in other stacks: +40 mV for each 10¹⁴/cm² (Suarez-Segovia et al., IEEE Electron Device Letters), and +0.12 V for 0.56 nm of its oxide (Zheng et al., IEEE Transactions on Electron Devices, 2022). No measured shift was compared for Ba.", "limits": "There is no silicon channel, gate metal or fixed charge, and the layer was put at the interface by hand. The potentials have no explicit long-range electrostatics. PET-MAD's energies favour large dipoles more than r²SCAN's do, so it probably exaggerates differences between layers. The slab's free faces can set its gap. The melt's height is fixed by an assumed volume for each oxide, which the added thickness mostly repeats.", "note": "This is one small glass. Its step scatters from glass to glass by 0.6 to 1.2 V, depending on the layer, so only the mean of many is a prediction. A state's shares are as the DFT code divides it among the atoms, and another division would give other shares.", "zero_of_the_shifts": "The blank only adds HfO₂ to HfO₂, which should shift nothing, yet its vacuum step lies 0.26 ± 0.05 V from that of the stack with no layer, for an unknown cause. So the zero of these shifts is unsure by about that much, and those from the blank were mostly more negative than the measured ones.", "threshold_shift_of_all_cells_V": {"mean": -0.43, "standard_error": 0.08, "cells": 127, "mean_from_the_stack_with_no_layer": -0.165}, "r2SCAN": {"vacuum_step_hafnia_less_silica_eV": -2.285, "slab_gap_eV": 3.266, "highest_filled_state_shares": {"O": 0.92, "Si": 0.04, "Hf": 0.0, "Al": 0.0, "Ba": 0.04}, "lowest_empty_state_shares": {"O": 0.39, "Si": 0.0, "Hf": 0.61, "Al": 0.0, "Ba": 0.0}, "threshold_shift_V": 0.897, "largest_force_left_eV_per_angstrom": 0.073, "dopants": {"Al": {"effective_coordination_number": 4.29, "oxygen_bond_angstrom": 1.821, "share_of_its_oxygens_on_Si": 0.5, "share_of_its_oxygens_on_Hf": 0.39}, "Ba": {"effective_coordination_number": 3.85, "oxygen_bond_angstrom": 2.619, "share_of_its_oxygens_on_Si": 0.86, "share_of_its_oxygens_on_Hf": 0.14}}, "Si_O_Si_bridges": 41, "oxygens_on_one_Si": 14, "O_O_bonds": 0}, "structure_from_the_learned_potentials": {"cell_angstrom": [10.5, 10.5, 29.0], "elements": "O O O Si O O Si Si O O O O O O Si O O Si Si O O O Si O O Si Si Si Si O O O Si Si O O O O O O O O O Si O Si O O O O O O Si Si Si O Si O Si O Si O O Si O Si Si O O O O O O O Hf O O O Hf O O O Hf O O O O Hf Hf Hf O Hf Hf Hf O Hf Hf O Hf O Hf Hf O O O Hf Hf O O O O O Hf O O O Hf O O O Hf Hf O Hf O Hf Hf O O O O O O O O O Hf O O O O O O O O O O Al Al O O O Al O Al O Ba Al O O Al Ba O", "tags": "0010101110110011100001100000111101010111100011001100110001111111000011002121222112111212221121211121112122122111121222122221211111122211222212121111111111111111111", "positions_angstrom": [[1.993, 1.491, 8.981], [4.124, 2.274, 7.584], [2.439, 7.81, 12.285], [9.264, 4.665, 6.06], [8.736, 8.854, 10.041], [5.684, 2.677, 5.553], [4.725, 9.758, 9.679], [0.458, 3.522, 15.504], [8.072, 0.799, 10.383], [8.797, 4.752, 7.615], [5.187, 9.445, 13.068], [1.136, 5.698, 9.708], [2.145, 7.383, 8.045], [10.11, 0.345, 8.737], [7.135, 5.238, 10.956], [1.75, 10.27, 11.741], [3.091, 3.686, 9.864], [0.971, 0.713, 7.974], [4.201, 2.12, 5.979], [4.209, 0.537, 5.616], [8.827, 8.846, 6.07], [0.691, 2.153, 16.35], [8.716, 10.292, 9.298], [0.707, 1.694, 6.691], [6.186, 9.282, 6.049], [2.077, 8.446, 6.812], [9.853, 7.606, 6.38], [4.667, 9.713, 6.437], [5.161, 0.417, 12.406], [9.918, 8.43, 13.815], [8.756, 4.98, 11.338], [6.767, 4.431, 9.577], [0.854, 7.152, 9.009], [9.531, 3.566, 10.986], [7.365, 2.613, 7.684], [6.213, 4.88, 12.169], [4.688, 10.034, 8.026], [3.416, 8.905, 10.063], [2.563, 4.985, 11.97], [0.901, 8.245, 10.191], [4.654, 6.85, 13.611], [10.065, 7.369, 8.006], [2.804, 2.816, 5.406], [7.881, 3.848, 8.601], [4.796, 0.481, 10.784], [8.157, 1.174, 11.95], [1.689, 9.894, 7.416], [1.978, 3.761, 7.683], [0.622, 3.597, 11.057], [7.153, 6.734, 10.41], [3.549, 8.567, 6.136], [7.71, 10.076, 8.073], [3.113, 7.338, 13.643], [1.887, 4.544, 10.602], [2.926, 2.761, 8.551], [8.186, 3.61, 5.387], [1.425, 3.113, 6.297], [6.09, 8.96, 10.035], [8.624, 9.206, 13.384], [9.096, 0.132, 12.763], [7.374, 8.273, 10.695], [8.939, 2.57, 12.116], [6.677, 1.133, 12.571], [2.124, 8.898, 11.076], [9.304, 6.249, 5.643], [7.235, 2.443, 6.061], [7.643, 9.903, 6.462], [7.726, 0.898, 5.771], [9.043, 3.167, 9.52], [9.363, 3.823, 15.315], [0.268, 4.088, 5.727], [0.856, 7.983, 5.828], [8.134, 4.947, 23.56], [7.633, 8.41, 12.307], [1.59, 3.194, 23.184], [4.05, 1.445, 20.001], [8.132, 1.447, 23.556], [0.119, 10.195, 21.799], [9.505, 8.444, 22.086], [3.678, 7.167, 17.572], [4.144, 10.281, 17.888], [0.117, 3.196, 21.797], [5.26, 8.634, 17.671], [9.626, 10.187, 18.052], [9.302, 4.97, 19.978], [2.842, 10.202, 21.601], [4.143, 8.43, 19.927], [1.591, 10.195, 23.187], [1.591, 6.693, 23.18], [6.842, 6.694, 23.188], [6.692, 1.433, 19.477], [2.922, 3.094, 19.403], [4.257, 8.447, 22.083], [2.963, 10.209, 19.525], [2.885, 8.447, 23.553], [7.955, 10.245, 19.344], [7.826, 6.613, 19.557], [6.756, 8.244, 19.038], [6.838, 3.194, 23.185], [8.318, 1.311, 15.723], [7.72, 3.23, 19.365], [10.352, 4.945, 18.212], [0.442, 1.446, 23.613], [3.917, 2.878, 17.75], [2.885, 4.944, 23.551], [9.505, 1.445, 22.085], [10.469, 1.63, 18.152], [5.694, 8.448, 23.613], [5.367, 3.194, 21.795], [5.583, 1.284, 15.714], [9.21, 1.454, 19.875], [0.906, 4.93, 16.337], [5.409, 1.599, 17.764], [2.843, 6.696, 21.597], [5.551, 8.549, 15.828], [5.369, 6.696, 21.798], [4.252, 1.444, 22.085], [0.444, 4.948, 23.61], [6.644, 3.613, 14.643], [8.093, 10.195, 21.602], [6.84, 10.195, 23.185], [9.503, 4.945, 22.086], [8.135, 8.445, 23.558], [2.089, 6.872, 16.243], [0.444, 8.442, 23.611], [2.938, 6.83, 19.484], [10.46, 8.31, 18.322], [6.751, 4.99, 19.429], [2.8, 8.29, 14.934], [1.651, 1.09, 19.022], [9.204, 3.277, 17.936], [8.091, 6.695, 21.602], [0.119, 6.694, 21.791], [5.693, 4.945, 23.61], [6.832, 3.014, 17.426], [1.284, 6.393, 18.437], [4.256, 4.945, 22.081], [5.691, 1.444, 23.611], [2.838, 3.19, 21.598], [2.884, 1.446, 23.561], [3.656, 4.976, 19.872], [8.089, 3.198, 21.601], [0.652, 8.125, 16.486], [5.371, 10.196, 21.792], [1.615, 8.673, 19.386], [4.289, 4.096, 14.194], [6.922, 6.539, 14.357], [7.843, 2.977, 15.834], [7.05, 0.14, 15.746], [1.052, 3.512, 18.919], [2.274, 6.03, 14.326], [4.312, 1.496, 13.277], [2.669, 4.426, 13.588], [1.337, 3.438, 14.161], [5.802, 5.227, 13.851], [9.162, 8.464, 19.973], [1.276, 0.042, 14.041], [5.206, 2.528, 14.405], [6.805, 10.269, 17.526], [9.15, 6.672, 17.987], [5.988, 8.129, 14.131], [9.314, 5.994, 13.809], [7.491, 9.391, 14.559]]}, "structure_after_r2SCAN": {"cell_angstrom": [10.5, 10.5, 29.0], "elements": "O O O Si O O Si Si O O O O O O Si O O Si Si O O O Si O O Si Si Si Si O O O Si Si O O O O O O O O O Si O Si O O O O O O Si Si Si O Si O Si O Si O O Si O Si Si O O O O O O O Hf O O O Hf O O O Hf O O O O Hf Hf Hf O Hf Hf Hf O Hf Hf O Hf O Hf Hf O O O Hf Hf O O O O O Hf O O O Hf O O O Hf Hf O Hf O Hf Hf O O O O O O O O O Hf O O O O O O O O O O Al Al O O O Al O Al O Ba Al O O Al Ba O", "tags": "0010101110110011100001100000111101010111100011001100110001111111000011002121222112111212221121211121112122122111121222122221211111122211222212121111111111111111111", "positions_angstrom": [[1.993, 1.491, 8.981], [4.124, 2.274, 7.584], [2.343, 8.005, 12.243], [9.264, 4.665, 6.06], [8.69, 8.942, 10.127], [5.684, 2.677, 5.553], [4.669, 9.852, 9.671], [0.219, 3.844, 15.342], [8.052, 0.876, 10.372], [8.797, 4.752, 7.615], [5.066, 9.688, 13.058], [1.097, 5.691, 9.674], [2.145, 7.383, 8.045], [10.11, 0.345, 8.737], [7.137, 5.329, 10.924], [1.571, 10.416, 11.613], [3.087, 3.693, 9.867], [0.971, 0.713, 7.974], [4.201, 2.12, 5.979], [4.209, 0.537, 5.616], [8.827, 8.846, 6.07], [0.417, 2.496, 16.212], [8.701, 10.34, 9.304], [0.707, 1.694, 6.691], [6.186, 9.282, 6.049], [2.077, 8.446, 6.812], [9.853, 7.606, 6.38], [4.667, 9.713, 6.437], [5.067, 0.634, 12.338], [9.746, 8.637, 13.928], [8.776, 5.08, 11.225], [6.78, 4.509, 9.557], [0.854, 7.152, 9.009], [9.541, 3.645, 10.952], [7.365, 2.613, 7.684], [6.248, 5.013, 12.181], [4.688, 10.034, 8.026], [3.336, 9.039, 10.043], [2.544, 5.144, 11.897], [0.845, 8.266, 10.165], [4.526, 7.07, 13.554], [10.065, 7.369, 8.006], [2.804, 2.816, 5.406], [7.881, 3.848, 8.601], [4.722, 0.628, 10.716], [8.086, 1.325, 11.917], [1.689, 9.894, 7.416], [1.978, 3.761, 7.683], [0.63, 3.628, 11.065], [7.136, 6.861, 10.512], [3.549, 8.567, 6.136], [7.71, 10.076, 8.073], [2.99, 7.557, 13.607], [1.887, 4.574, 10.571], [2.926, 2.761, 8.551], [8.186, 3.61, 5.387], [1.425, 3.113, 6.297], [6.014, 9.058, 10.107], [8.47, 9.44, 13.495], [8.982, 0.337, 12.847], [7.307, 8.411, 10.772], [8.879, 2.71, 12.092], [6.588, 1.338, 12.501], [2.018, 9.038, 11.008], [9.304, 6.249, 5.643], [7.235, 2.443, 6.061], [7.643, 9.903, 6.462], [7.726, 0.898, 5.771], [9.051, 3.176, 9.511], [9.135, 4.072, 15.07], [0.268, 4.088, 5.727], [0.856, 7.983, 5.828], [7.597, 5.309, 23.397], [7.501, 8.64, 12.396], [1.053, 3.557, 23.021], [3.461, 1.797, 19.841], [7.595, 1.81, 23.392], [-0.418, 10.558, 21.635], [8.968, 8.807, 21.922], [3.259, 7.475, 17.463], [3.672, 10.613, 17.711], [-0.42, 3.559, 21.633], [4.813, 8.953, 17.557], [9.108, 10.44, 17.927], [8.833, 5.301, 19.804], [2.304, 10.564, 21.437], [3.647, 8.808, 19.774], [1.054, 10.558, 23.023], [1.054, 7.056, 23.016], [6.304, 7.057, 23.024], [6.152, 1.784, 19.364], [2.404, 3.453, 19.208], [3.72, 8.809, 21.919], [2.416, 10.572, 19.32], [2.348, 8.81, 23.389], [7.475, 10.574, 19.226], [7.372, 6.96, 19.38], [6.262, 8.571, 18.957], [6.3, 3.557, 23.021], [8.166, 1.674, 16.11], [7.223, 3.581, 19.202], [9.926, 5.284, 18.059], [-0.095, 1.808, 23.449], [3.437, 3.195, 17.585], [2.348, 5.307, 23.387], [8.968, 1.808, 21.921], [9.845, 1.904, 17.791], [5.157, 8.811, 23.449], [4.83, 3.556, 21.631], [5.398, 1.564, 15.597], [8.686, 1.857, 19.632], [0.554, 5.279, 16.192], [4.943, 1.92, 17.628], [2.306, 7.059, 21.433], [5.291, 8.676, 15.787], [4.832, 7.059, 21.634], [3.715, 1.807, 21.921], [-0.093, 5.31, 23.447], [6.505, 3.865, 14.635], [7.556, 10.558, 21.438], [6.303, 10.558, 23.021], [8.966, 5.308, 21.922], [7.598, 8.808, 23.395], [1.729, 7.203, 16.124], [-0.093, 8.805, 23.448], [2.459, 7.198, 19.345], [10.021, 8.634, 18.175], [6.279, 5.351, 19.304], [2.601, 8.55, 14.848], [1.049, 1.288, 18.665], [8.666, 3.737, 17.613], [7.554, 7.058, 21.439], [-0.418, 7.057, 21.627], [5.156, 5.308, 23.446], [6.326, 3.37, 17.344], [0.835, 6.724, 18.286], [3.719, 5.307, 21.917], [5.154, 1.807, 23.448], [2.301, 3.553, 21.434], [2.346, 1.809, 23.397], [3.135, 5.309, 19.722], [7.552, 3.561, 21.437], [0.441, 8.609, 16.44], [4.834, 10.559, 21.628], [1.12, 8.961, 19.339], [4.176, 4.343, 14.123], [6.786, 6.793, 14.338], [7.652, 3.387, 15.93], [6.884, 0.509, 15.794], [0.509, 3.786, 18.763], [2.14, 6.265, 14.275], [4.212, 1.756, 13.149], [2.557, 4.674, 13.538], [1.186, 3.732, 14.068], [5.699, 5.462, 13.813], [8.677, 8.794, 19.84], [1.209, 0.283, 13.924], [5.095, 2.794, 14.279], [6.352, 10.582, 17.461], [8.722, 7.024, 17.822], [5.822, 8.355, 14.114], [9.118, 6.233, 13.602], [7.34, 9.735, 14.653]]}, "run_times": ["melt and quench of 2 cells with the learned potential PET-MAD, 64 runs (163 atoms): 2,420 to 5,878 s each on 4 vCPUs (AMD EPYC, Intel Xeon).", "r²SCAN relaxation, 127 runs (163 atoms): 106 to 1,000 s each on 16 vCPUs (AMD EPYC, Intel Xeon).", "HSE06 single point, 4 runs (163 atoms): 404 to 1,352 s each on 16 vCPUs (AMD EPYC, Intel Xeon)."]}